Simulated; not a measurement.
{"formula": "YAuTe2", "space_group": "Amm2", "property": "Seebeck coefficient against doping and temperature", "of": {"carriers": "electrons"}, "method": {"name": "Boltzmann equation at a constant relaxation time, on r²SCAN's bands with spin–orbit coupling and without rVV10", "program": "The DFT code and BoltzTraP2 26.3.1", "known_error": "In our tests on six undoped semimetals at 300 K, it had the wrong sign in four, and missed the measured coefficients by 9 to 177 μV/K. In later tests with the DFT code on ScAs and WSi₂, whose bands overlap by over 1 eV, it had the right signs, and missed their small coefficients by up to 7 μV/K. Our only test on a doped crystal whose bands overlap by over 0.1 eV in r²SCAN was Cu₃SbSe₄, which is really a semiconductor, and there it missed measured coefficients by up to 340 μV/K."}, "notes": ["Each mass is that of one parabolic band with as many electrons and the same conductivity or Seebeck coefficient. Those are of the electrons alone, and count the undoped crystal's own among them. The Seebeck mass is null where no such band was found.", "While one sign of carrier conducts, the coefficient depends on how the relaxation time changes with energy, and not on its length. The second set of values has scattering in proportion to the density of states, which in doped crystals missed measurements by more, nearly always falling short, and sometimes had the wrong sign. Among undoped semimetals it had the measured sign in CoSi, NbP, NbAs, TaAs and ScAs, but on r²SCAN's bands not in Fe₂VAl.", "Doping only moves the Fermi level in the static crystal's bands, which is crude at 10²¹ per cm³. Phonon drag and polarons are left out, and whether the crystal can be so doped or so heated isn't calculated."], "caution": "Some of these results are doubtful; see the notes after them.", "values": {"net_doping_per_cm3": [1e+18, 1e+19, 1e+20, 1e+21], "seebeck_coefficient_microvolt_per_K": {"300 K": [-1, -1, -1, 0], "600 K": [-3, -2, -2, -1], "900 K": [-4, -4, -4, -1]}, "seebeck_coefficient_with_scattering_by_density_of_states_microvolt_per_K": {"300 K": [-3, -3, -3, -1], "600 K": [-6, -6, -6, -2], "900 K": [-11, -10, -10, -4]}, "seebeck_coefficient_by_axis_microvolt_per_K": {"a": {"300 K": [-1, -1, -1, 0], "600 K": [-2, -2, -2, 0], "900 K": [-4, -4, -3, -1]}, "b": {"300 K": [-2, -2, -1, 0], "600 K": [-3, -3, -3, -1], "900 K": [-4, -4, -4, -2]}, "c": {"300 K": [2, 2, 1, -2], "600 K": [9, 8, 7, -3], "900 K": [43, 42, 37, 4]}}, "conductivity_over_relaxation_time_1e18_per_ohm_m_s": {"300 K": [480, 480, 480, 490], "600 K": [480, 480, 480, 480], "900 K": [470, 470, 480, 480]}, "conductivity_over_relaxation_time_by_axis_1e18_per_ohm_m_s": {"a": {"300 K": [690, 690, 690, 700], "600 K": [690, 690, 690, 700], "900 K": [680, 680, 690, 690]}, "b": {"300 K": [740, 740, 740, 760], "600 K": [740, 740, 740, 750], "900 K": [740, 740, 740, 750]}, "c": {"300 K": [3.0, 3.0, 3.0, 3.1], "600 K": [3.1, 3.1, 3.1, 3.1], "900 K": [3.4, 3.4, 3.3, 3.2]}}, "undoped_seebeck_coefficient_microvolt_per_K": {"300 K": -1, "600 K": -3, "900 K": -4}, "undoped_seebeck_coefficient_with_scattering_by_density_of_states_microvolt_per_K": {"300 K": -3, "600 K": -6, "900 K": -11}, "undoped_seebeck_coefficient_by_axis_microvolt_per_K": {"a": {"300 K": -1, "600 K": -2, "900 K": -4}, "b": {"300 K": -2, "600 K": -3, "900 K": -4}, "c": {"300 K": 2, "600 K": 9, "900 K": 43}}, "undoped_conductivity_over_relaxation_time_1e18_per_ohm_m_s": {"300 K": 480, "600 K": 480, "900 K": 470}, "undoped_conductivity_over_relaxation_time_by_axis_1e18_per_ohm_m_s": {"a": {"300 K": 690, "600 K": 690, "900 K": 680}, "b": {"300 K": 740, "600 K": 740, "900 K": 740}, "c": {"300 K": 3.0, "600 K": 3.1, "900 K": 3.4}}, "undoped_carriers_of_each_sign_per_cm3": {"300 K": 3.4e+21, "600 K": 3.4e+21, "900 K": 3.4e+21}, "fermi_level_above_the_conduction_band_bottom_eV": {"300 K": [1.26, 1.26, 1.27, 1.41], "600 K": [1.26, 1.26, 1.27, 1.41], "900 K": [1.26, 1.26, 1.27, 1.41]}, "conductivity_mass_in_electron_masses": {"300 K": [0.39, 0.39, 0.39, 0.4], "600 K": [0.39, 0.39, 0.39, 0.41], "900 K": [0.39, 0.39, 0.4, 0.41]}, "seebeck_mass_in_electron_masses": {"300 K": [0.42, 0.42, 0.39, null], "600 K": [0.4, 0.4, 0.39, 0.34], "900 K": [0.4, 0.4, 0.39, 0.35]}, "highest_power_factor_over_relaxation_time_1e10_W_per_m_K2_s": {"300 K": 0.085, "600 K": 0.3, "900 K": 0.73}, "doping_at_that_power_factor_per_cm3": {"300 K": 1e+17, "600 K": 1e+17, "900 K": 1e+17}, "seebeck_coefficient_at_that_power_factor_microvolt_per_K": {"300 K": -1, "600 K": -3, "900 K": -4}, "overlap_of_these_bands_eV": 2.95}, "structure": {"cell": {"a": 4.051, "b": 4.036, "c": 13.188}, "sites": [["Y", "2a", 0, 0, 0], ["Au", "2b", 0.5, 0, 0.1843], ["Te", "2a", 0, 0, 0.6827], ["Te", "2b", 0.5, 0, 0.4094]], "relaxed_in": "r²SCAN+rVV10", "starting_structure": "a calculated one from the Alexandria database"}, "ground_state": {"method": "r²SCAN+rVV10", "program": "dft", "energy_above_hull_meV_per_atom": 43, "magnetic_order": "none"}, "notes_on_the_results": {"notes": ["The undoped crystal's own electrons and holes change the coefficient by 10 μV/K or more up to 10²¹ per cm³ at 300 K, up to 10²¹ at 600 K and up to 10²¹ at 900 K, and the second set's often at heavier doping and lower temperature too. Those values hang on the overlap, and on giving electrons and holes the same relaxation time. r²SCAN can close a real gap. HSE06 gives these bands no gap.", "The bands have an overlap of 2.95 eV, against an overlap of 2.85 eV without spin–orbit coupling. A narrow gap or an overlap can change much with the method, and these results with it.", "Within 0.3 eV of their bottom, the conduction bands have minima at a point near k = (0.5, 0.44, 0) (2 valleys, in one spin–orbit branch) and at the zone-boundary point k = (0.5, 0.5, 0.5) (2 valleys, in one spin–orbit branch, 0.18 eV higher). Here k is in the reciprocal axes of the conventional cell. Valleys with a barrier of under 15 meV between them count as one. Where the coupling parts the spins, a valley that is named for a point may lie beside it.", "BoltzTraP2 interpolated the bands from 851 k-points that symmetry leaves distinct, and misses further points in and around the overlap by about 10 meV.", "If the real crystal has a gap, even HSE06 may leave it too narrow or closed, since the structure was relaxed without one, which can move the bonds that set it.", "The undoped values hang on the overlap, and the coefficient above all on the assumption that electrons and holes have the same relaxation time.", "The values without an axis are for grains of all orientations side by side. It can conduct under 5% as well along c as it does at best, so the coefficient there is of little use, and a few carriers of the other sign can set it.", "The highest power factor is sought among the dopings of 10¹⁷ to 10²¹ per cm³ that give the coefficient the carriers' own sign, and leave the Fermi level within 0.5 eV of the overlap. At 300, 600 and 900 K it is still rising at one of those limits. At 300, 600 and 900 K its coefficient is under 100 μV/K in size, so the carriers' own conduction of heat would leave a poor thermoelectric."]}, "run_times": {"this_property": ["r²SCAN single point, 2 runs (4 atoms): 7 s (120 k-points) and 55 s (1,944 k-points) on 4 vCPUs (AMD EPYC).", "r²SCAN single point with band energies (4 atoms, 400 k-points, bands at 351 k-points): 32 s on 4 vCPUs (AMD EPYC).", "r²SCAN+SOC single point with band energies, 4 runs (4 atoms, 480 k-points): from 12 s (bands at 70 k-points) to 46 s (bands at 262 k-points) on 16 vCPUs, summing to 2.2 min.", "BoltzTraP2, band interpolation and Boltzmann transport (4 atoms, 16 bands, 851 irreducible k-points): 42 s on 4 vCPUs (Intel Xeon).", "BoltzTraP2, band interpolation and search for valleys (4 atoms, 16 bands, 851 irreducible k-points): 33 s on 4 vCPUs (Intel Xeon).", "Together these used 46 vCPU-minutes."]}}